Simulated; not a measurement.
{"formula": "CaRh2Ge2", "space_group": "P4/nmm", "property": "band gap", "method": {"name": "HSE06, without phonons or spin–orbit coupling", "program": "dft", "known_error": "In our tests HSE06 closed several narrow gaps, of up to 0.3 eV, and an optical one of 0.75 eV. A zero can also be false where the real crystal has a lower symmetry."}, "caution": "The crystal's structure or ground state is in some doubt; see the notes after the results.", "values": {"band_gap_eV": 0.0}, "structure": {"origin_choice": 2, "cell": {"a": 4.206, "c": 10.067}, "sites": [["Ca", "2c", 0.25, 0.25, 0.2504], ["Rh", "2a", 0.75, 0.25, 0], ["Rh", "2c", 0.25, 0.25, 0.6289], ["Ge", "2b", 0.75, 0.25, 0.5], ["Ge", "2c", 0.25, 0.25, 0.8733]], "relaxed_in": "r²SCAN", "starting_structure": "a calculated one from the Alexandria database"}, "ground_state": {"method": "r²SCAN", "program": "dft", "energy_above_hull_meV_per_atom": 75, "band_gap_eV": 0.0, "magnetic_order": "none"}, "notes_on_the_results": {"notes": ["The remaining notes are on the crystal's structure and ground state.", "The crystal lies 75 meV per atom above another structure of this formula, one from the Materials Project in space group I4/mmm."]}, "run_times": {"this_property": ["HSE06 single point with band energies (10 atoms, 147 k-points, bands at 8 k-points): 27 s on 16 vCPUs (AMD EPYC)."]}}